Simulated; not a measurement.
{"formula": "Rb2SnBr6", "space_group": "Fm-3m", "property": "an insulator's quasiparticle gap, with spin–orbit coupling", "method": {"name": "G₀W₀ with spin–orbit coupling, starting from the crystal as relaxed in r²SCAN+rVV10", "program": "dft", "run_in": "G₀W₀ with spin–orbit coupling", "as_run": ["G₀W₀ from r²SCAN, by the DFT code, on the structure that r²SCAN+rVV10 relaxed in the DFT code, with the screening's full dependence on frequency and without phonons. Each band edge is then moved as spin–orbit coupling moves it in r²SCAN."], "by_quantity": ["band gap, least direct gap: G₀W₀ from r²SCAN, plus r²SCAN's shift by spin–orbit coupling"], "in_general": "One step of many-body perturbation theory corrects the band edges, usually r²SCAN's. With elements beyond Ni, each then moves as spin–orbit coupling moves it in r²SCAN. Excitons and phonons are left out. On 23 heavy-atom crystals it missed measured gaps by 0.2 eV on average and 0.9 at worst, mostly too wide. Beyond those, CsF's was 0.8 too narrow. Copper's filled d levels make gaps about 1 eV too narrow, probably partly because our basis is incomplete. The DFT code calculates the quasiparticle levels, and r²SCAN's with and without the coupling. Our own scripts extrapolate the first in plane waves and k-points, interpolate them onto the crystal's denser bands, and add the coupling's effect.", "caveats": ["No parameter was fitted to measurement, but r²SCAN is G₀W₀'s usual start here because it came nearest to measured gaps in tests, which may have included this crystal."]}, "notes": ["G₀W₀ from r²SCAN, by the DFT code, on the structure that r²SCAN+rVV10 relaxed in the DFT code, with the screening's full dependence on frequency and without phonons. Each band edge is then moved as spin–orbit coupling moves it in r²SCAN."], "caution": "Some of these results are doubtful; see the notes after them.", "values": {"band_gap_by_G₀W₀_plus_r²SCAN's_shift_by_spin–orbit_coupling_in_eV": 3.42, "least_direct_gap_by_G₀W₀_plus_r²SCAN's_shift_by_spin–orbit_coupling_in_eV": 3.42, "excess_of_the_least_direct_gap_over_the_band_gap_by_G₀W₀_plus_r²SCAN's_shift_by_spin–orbit_coupling_in_eV": 0}, "structure": {"cell": {"a": 10.588}, "sites": [["Rb", "8c", 0.25, 0.25, 0.25], ["Sn", "4a", 0, 0, 0], ["Br", "24e", 0.2468, 0, 0]], "relaxed_in": "r²SCAN+rVV10", "starting_structure": "a calculated one from the Materials Project"}, "notes_on_the_results": {"notes": ["Band gap in G₀W₀, with spin–orbit coupling: 3.42 eV, direct, at Γ. Other k-points, in another valley or along a flat band, lie so near an edge in energy that whether the gap is direct is too close to tell. Without the coupling the band gap is 3.51 eV. The steps and the error that follow are of that gap.", "In r²SCAN without rVV10, G₀W₀'s two edge states lie 1.58 eV apart. With bare exact exchange in place of r²SCAN's exchange and correlation they would lie 8.4 eV apart, so screening takes back 4.9 eV. The quasiparticles' weights Z are 0.78 at the top and 0.81 at the bottom.", "Convergence: 16 k-points, with the screening and the empty bands cut off at 100 eV, give an unconverged 3.33 eV. Extrapolating the mesh, from 8 and 16 points, changes that by +0.07 eV. Extrapolating the basis, by runs with harder PAW files and cutoffs of up to 260 eV on a coarser mesh, and by a remainder that is fitted to higher cutoffs in small cells, changes it by +0.11 eV. The numerical error is about ±0.08 eV, mostly from the k-mesh.", "G₀W₀ more than doubles r²SCAN's gap, so it depends more than usual on that start. In our tests on 14 such crystals, a start from HSE06 gave 0.1 to 1.3 eV more, with a median of 0.45."], "on_the_method": {"caveats": ["The numerical error is about ±0.08 eV, mostly from the k-mesh.", "G₀W₀ more than doubles r²SCAN's gap, so it depends more than usual on that start. In our tests on 14 such crystals, a start from HSE06 gave 0.1 to 1.3 eV more, with a median of 0.45."], "uncertainty_of_the_calculation": {"band gap": "0.08 eV"}}}, "run_times": {"this_calculation": ["G₀W₀@r²SCAN quasiparticle energies with their ground state, 5 runs (9 atoms): from 8 s (4 k-points, 711 bands, 100 eV screening cutoff) to 38 s (4 k-points, 1,499 bands, 165 eV screening cutoff) on 4 vCPUs (AMD EPYC), summing to 82 s.", "G₀W₀@r²SCAN quasiparticle energies with their ground state (9 atoms, 4 k-points, 2,896 bands, 260 eV screening cutoff): 2.2 min on 16 vCPUs (Intel Xeon).", "r²SCAN+rVV10 single point with band energies (9 atoms, 3×3×3 k-mesh, bands at 1 k-point): 4 s on 4 vCPUs (AMD EPYC).", "r²SCAN single point, 2 runs (9 atoms): 6 s (3×3×3 k-mesh) and 6 s (5×5×5 k-mesh) on 4 vCPUs (AMD EPYC).", "r²SCAN single point with band energies, 2 runs (9 atoms, 3×3×3 k-mesh): 4 s (bands at 2 k-points) and 7 s (bands at 20 k-points) on 4 vCPUs (AMD EPYC).", "r²SCAN+SOC single point with band energies (9 atoms, 3×3×3 k-mesh, with a search for the band edges over many further k-points): 8 s on 16 vCPUs (Intel Xeon).", "Together these used 44 vCPU-minutes."]}}